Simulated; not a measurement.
{"formula": "Rb2TmBiS4", "space_group": "P2/m", "property": "orbital make-up of the electronic states", "method": {"name": "r²SCAN+rVV10, with Löwdin's projections of the states", "program": "our DFT code", "known_error": "In our tests on 61 crystals, our DFT code and VASP agreed within 0.05 eV on a centre and 1 point on a share nine times in ten, but another choice of orbitals often changes a share by 10 to 60% of itself, and typically moves a centre by 0.1 eV, or by 0.3 for an early metal's d and 0.7 for a metal's p."}, "notes": ["Our DFT code projects the states on free atoms' orbitals, made orthogonal by Löwdin's method, and our own script averages over energy, so counts and shares are approximate.", "A shell's centre is the mean energy of the middle 80% of its filled states, over all its element's atoms, and its marks are the means around their 10% and 90% points. Its count includes its share of the bonds, so a formally empty shell has one too.", "Energies are from the valence-band top, and states are counted down to −17 eV. A shell may have gaps between its marks, so its centre is a mean and needn't be a level. Weight in a distant band can pull a mark far out, and the centre too.", "The shares of the highest filled and the lowest empty state are means over any states that are degenerate with them. Those within 0.3 eV can differ, since a flatter band nearby can outweigh that state.", "The rest of the states lies in shells that aren't named, such as most elements' outer s, or in no orbital, as between the atoms. Most metals' empty p shells aren't projected on, so their neighbours' counts and shares take in part of that weight.", "The d shell of Tm is wide enough to take in part of the neighbours' states, so its weight in the filled states can be too high.", "These states are calculated without spin–orbit coupling, which would split Bi 6p and Rb 4p.", "The remaining notes are on the crystal's structure and ground state.", "Tm is calculated as trivalent, with its 4f electrons held in the core, so their moment and levels are left out. Its PAW file is pslibrary's, regenerated with an added f projector that was set by agreement with VASP.", "Tm's empty 4f level may really lie below the conduction band, and narrow the gap.", "Without spin–orbit coupling, the gap in r²SCAN+rVV10 of a compound of Pb, Bi or Po can be far wider than the real one, as it is in PbTe and Bi₂Te₃.", "With spin–orbit coupling a gap in r²SCAN+rVV10 is usually too narrow, so it needn't be nearer the real one than the gap without.", "The ground state's values with spin–orbit coupling are our DFT code's without it, plus the changes that VASP finds in r²SCAN, since our DFT code can't add it with our PAW files that hold 4f electrons in the core."], "caution": "The crystal's structure or ground state is in some doubt; see the notes after the results.", "structure": {"cell": {"a": 7.075, "b": 4.047, "c": 7.946, "beta": 106.9}, "sites": [["Rb", "1a", 0, 0, 0], ["Rb", "1e", 0.5, 0.5, 0], ["Tm", "1f", 0, 0.5, 0.5], ["Bi", "1g", 0.5, 0, 0.5], ["S", "2m", 0.221, 0, 0.6933], ["S", "2n", 0.2558, 0.5, 0.3011]], "relaxed_in": "r²SCAN+rVV10", "starting_structure": "a calculated one from the Alexandria database"}, "values": {"filled_shells": {"Rb 4p": {"electrons_per_atom": 6.0, "centre_eV": -10.56, "lower_mark_eV": -11.1, "upper_mark_eV": -10.3}, "Tm 5d": {"electrons_per_atom": 1.8, "centre_eV": null, "lower_mark_eV": null, "upper_mark_eV": -1.1}, "Bi 6s": {"electrons_per_atom": 2.0, "centre_eV": -9.51, "lower_mark_eV": -13.1, "upper_mark_eV": -2.0}, "Bi 6p": {"electrons_per_atom": 2.1, "centre_eV": null, "lower_mark_eV": null, "upper_mark_eV": -2.3}, "S 3p": {"electrons_per_atom": 4.9, "centre_eV": -1.81, "lower_mark_eV": -3.4, "upper_mark_eV": -0.7}}, "shares_within_0.3_eV_of_the_valence_band_top_percent": {"S 3p": 80, "Bi 6s": 13, "Tm 5d": 4, "the rest": 3}, "shares_within_0.3_eV_of_the_conduction_band_bottom_percent": {"Bi 6p": 60, "S 3p": 18, "Tm 5d": 1, "the rest": 21}, "shares_of_the_highest_filled_state_percent": {"S 3p": 84, "Bi 6s": 13, "the rest": 3}, "shares_of_the_lowest_empty_state_percent": {"Bi 6p": 60, "S 3p": 16, "the rest": 24}}, "ground_state": {"method": "r²SCAN+rVV10", "program": "our DFT code", "energy_above_hull_meV_per_atom": 0, "magnetic_order_without_4f_moments": "none"}, "notes_on_the_results": {"notes": ["Part of Tm 5d lies far down, among the s bands, which pull its lower mark down to −11.8 eV, and can pull its centre too, which comes out at −3.51 eV, so neither is given as a value.", "Part of Bi 6p lies far down, among the s bands, which pull its lower mark down to −11.8 eV, and can pull its centre too, which comes out at −4.08 eV, so neither is given as a value.", "The highest energy at which Rb 4p holds most of the states is −10.07 eV, and the next band begins 0.20 eV above that.", "The remaining notes are on the crystal's structure and ground state.", "The ground state's band edges weren't searched for again with spin–orbit coupling, so its gap with that may be too wide."]}, "run_times": {"this_property": ["Our DFT code, r²SCAN+rVV10 single point with density of states (8 atoms, 96 k-points, 896-point k-mesh for the density of states): 10 s on 16 vCPUs (AMD EPYC)."]}}